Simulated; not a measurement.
{"property": "formation energy and charge levels of a defect in a 2D semiconductor or insulator", "host": "monolayer SnS₂ (1T)", "formula": "SnS2", "defect": "Co on a site of S", "symbol": "Co_S", "series": ["Atoms on a site of S, in monolayer SnS₂, with what is put in changing", "Monolayers with Co on the site of an anion, with the host changing"], "method": "Plane-wave PAW DFT in our DFT code, on a free-standing monolayer that repeats only in its plane, with no symmetry and no vibrations. r²SCAN+rVV10 made 96 rough relaxations in a cell of 36 sites at one k-point, from different sites, remade bonds, random moves and net spins, and from the lowest neutral shapes among 120 relaxations in a learned potential. The search had no starts from the learned potential PET-MAD. In 3,051 other cases its starts gave a neutral form over 0.1 eV (4% of a typical gap) below the other first starts' in 1.0%, and such a form of another defect in 2.4%. That test covered only neutral states. r²SCAN+rVV10 relaxed the lowest few at each charge in the main cell of 108 sites at Γ, and HSE06, which has no dispersion here, relaxed the lowest few of those, and each charge's shape at the next. r²SCAN+rVV10 also tried HSE06's lowest. rev-vdW-DF2 relaxed only r²SCAN+rVV10's lowest, or failing that HSE06's. Each of these three functionals has its own lattice, which is held. Forces were brought under 0.025 eV/Å. The charges from −2 to +2 were tried. The screened hybrid is a single point on HSE06's structure. It is r²SCAN with a share of exact exchange that follows the sheet's calculated screening, from 13% at short range to 100% at long range. Spin–orbit coupling is only in the values that name it, which are single points with any moment along the normal. Each listed charge's lowest state in the main cell was tested by our DFT code's search for lower electronic states. A charged cell is corrected to a lone defect by our own form of the dielectric-slab correction (after Komsa and others, Phys. Rev. X 4, 031044), with r²SCAN+rVV10's static polarisabilities and the far atoms' potentials. VASP 6.6.1 repeated r²SCAN+rVV10's structures as single points.", "lab_check_and_known_error": "This kind missed its lab check for levels, sites and ionisation energies, and passed it for the type of doping. The levels were measured by tunnelling in Mo and W dichalcogenides on substrates, while these sheets are free, and are themselves uncertain by 0.1 to 0.35 eV. With spin–orbit shifts added, HSE06's one-electron levels missed 21 measured depths by 0.30 eV on average (14% of the gap, against a mark of 10%), mostly by being shallower, and ordered 87% of clearly different pairs rightly. Its charge transition levels missed 12 by 0.29 eV (15%), the screened hybrid's by 0.27 (14%), and both ordered only 55% rightly. HSE06 had the measured type of doping in 24 of 26 cases, and the site, shape or spin in 10 of 14, some of them measured on thicker crystals, and two hosts' ionisation energies missed by 3% on average. Before doubtful measurements were set aside those were 25 of 29, 10 of 15 and, for three hosts, 6%. No formation energy was checked against a measurement. In r²SCAN+rVV10, and mostly in Mo and W dichalcogenides, a cell about twice as large moved formation energies and levels by 0.02 eV on average (under 1% of the mean energy or gap), though a shallow carrier's can move by 0.2. In that functional VASP repeated 49 formation energies to 0.02 eV on average (0.7% of their mean size), and 99 levels to under 0.01 eV (0.3% of the gap). In 59 cases from across this kind, a search with three times the starts found an HSE06 state that was over 0.1 eV lower (4% of a typical gap) at 10 of 195 charges, by up to 0.85 eV, though at none in a Mo or W dichalcogenide.", "definitions": "A defect counts as named while its guests stay near their sites and no other atom leaves its own by most of a bond. Other defects of the same atoms, such as swaps, weren't searched in full. Charge transition levels are thermodynamic, between the lowest shapes and spins found at each charge, and include the weakly screened energy of charging a sheet in vacuum. Of the band gaps, only the screened hybrid's and G₀W₀'s have that energy too, so a level just beyond another method's edge (a negative depth) can be inside a free sheet's gap. The screened hybrid's depths can be a few tenths of an eV too large, as its gap is mostly wider than G₀W₀'s and lacks spin–orbit coupling. A substrate or a dielectric would narrow the gap, and make donors and acceptors shallower. A carrier spreads over the cell if its mean weight on the outer half of the atoms is over 60% of that on all. A charge that is only such a carrier isn't counted, and a method that doesn't hold a charge has no value for its levels. A defect that is positive at mid-gap acts as a donor, and one that is negative as an acceptor, while a neutral one may still be a deep trap. There two charges are given where a level lies within 0.1 eV, and a neutral defect's spread carrier counts as given up. The screening length is 2π times the in-plane polarisability. One-electron levels are Kohn–Sham eigenvalues above that method's valence band, aligned by the far atoms with no charge correction. They're among the ten bands on either side of the last filled one, less those that spread over the cell. Without spin or spin–orbit coupling each holds two electrons. HSE06's solid reservoirs have r²SCAN+rVV10's cells, which are scaled to its own minimum unless they hold layers, chains or molecules. In a limit that is rich in one of the host's elements, the monolayer sets the other's, and no further compound is considered. A method in which the monolayer is unstable against its elements has no such limits. Heights count from the bent sheet, and nearest atoms are in Å from the defect's middle, with z along the normal. Moments are Hirshfeld's. A small v is a vacancy.", "notes": ["The functionals differ over magnetic metals, and HSE06 suits them least, so formation energies from metallic Co are less sure, though the levels don't rest on that. In HSE06, r²SCAN+rVV10 and rev-vdW-DF2 that metal has 2.0, 1.7 and 1.6 μB, and a cohesion of 3.2, 4.9 and 5.2 eV an atom.", "In HSE06 and r²SCAN+rVV10 neutral Co_S is metastable, since the same atoms are lower as another defect, which is described at the end. No barrier between them was calculated, and no other neutral value is of that form.", "Co_S(+2) fits the model of its charge poorly, so its correction is less sure.", "Co_S(0) is counted, in r²SCAN+rVV10 and the runs that start from it, with another shape. There: One Sn lies 1.14 Å along the normal from a site of Sn, with 3 S at 2.42 Å and 1 Co at 2.47 Å. From it, that site's other neighbours are 2 S at 2.97 and 3.13 Å. One Co lies 0.30 Å inwards and 1.25 Å sideways from a site of S, with 2 S at 2.27 and 2.34 Å and 3 Sn at 2.47 and 2.89 (×2) Å. Those two sites are 2.58 Å apart. The sheet bends by 0.3 Å across the cell.", "Co_S(0) has opposed moments in HSE06, which favours them, so it may be a broken-symmetry stand-in for the true spin state. Its largest moment is 2.1 μB there, and 1.6 in r²SCAN+rVV10.", "Co_S(-1) is counted, in r²SCAN+rVV10 and the runs that start from it, with a net spin of 0 μB and another shape. There: One Sn lies 1.24 Å along the normal and 0.13 Å sideways from a site of Sn, with 1 Co at 2.37 Å and 3 S at 2.43 (×2) and 2.46 Å. From it, that site's other neighbours are 2 S at 3.15 Å. One Co lies 0.46 Å inwards and 1.32 Å sideways from a site of S, with 2 S at 2.22 Å and 3 Sn at 2.37 and 2.78 (×2) Å. Those two sites are 2.58 Å apart. The sheet bends by 0.3 Å across the cell.", "At the charge +2 the atoms ended as another defect than HSE06's, or didn't settle, in r²SCAN+rVV10, rev-vdW-DF2, r²SCAN+rVV10 with spin–orbit coupling and r²SCAN+rVV10 in VASP, so those values are left out.", "At the charge +1 the atoms ended as another defect than HSE06's, or didn't settle, in rev-vdW-DF2, so those values are left out.", "At the charge 0 the atoms ended as another defect than HSE06's, or didn't settle, in rev-vdW-DF2, so those values are left out.", "At the charge -2 the atoms ended in HSE06 as another defect than when neutral, or didn't settle, so the levels and the stable charges leave it out.", "In the screened hybrid the charge +2 isn't listed as stable, since it's the lowest only at Fermi levels where the perfect sheet itself traps carriers, or within 0.05 eV of those."], "host_values": {"lattice_constants_Å": {"HSE06": [3.66], "r²SCAN+rVV10": [3.655], "rev-vdW-DF2": [3.683]}, "bonds_in_HSE06_Å": {"Sn–S": [2.56]}, "band_gap_eV": {"HSE06": 2.52, "screened hybrid": 3.58, "r²SCAN+rVV10": 1.95, "rev-vdW-DF2": 1.48, "r²SCAN+rVV10 with spin–orbit coupling": 1.96, "G₀W₀ from r²SCAN, on HSE06's structure": 3.38}, "valence_band_from_the_vacuum_eV": {"HSE06": -7.44, "screened hybrid": -8.03, "r²SCAN+rVV10": -7.11, "rev-vdW-DF2": -6.95, "r²SCAN+rVV10 with spin–orbit coupling": -7.11}, "static_screening_length_in_r²SCAN+rVV10_Å": 46.2, "carriers_trapped_by_the_perfect_sheet": {"about": "In the same cells and methods, the sheet with no defect was searched for a pair of holes or of electrons that traps itself, from joined atoms and broken bonds, and in HSE06 for a single carrier, from a few distortions. A positive depth means that they are lower trapped than in the band, and a negative one that the state is metastable. No barrier to trapping was calculated, and none of this was checked against a measurement.", "states": [{"carriers": "two holes", "structure_in_HSE06": "Of the host's atoms, these have drawn together: S–S from 3.66 to 2.11 Å. Of the host's atoms, these have drawn apart: S–Sn from 2.56 to 3.73 Å and S–Sn from 2.56 to 3.74 Å. The sheet bends by 0.2 Å across the cell.", "transition": "(+2/0)", "above_the_valence_band_eV": {"HSE06": 0.08, "screened hybrid": 0.51, "r²SCAN+rVV10": -0.37}}]}, "formation_energy_eV_per_formula_unit": {"HSE06": -1.36, "r²SCAN+rVV10": -1.38, "rev-vdW-DF2": -1.11}}, "formation_energy_when_neutral_eV": {"caution": "Some of these results are doubtful; see the notes after them.", "from hcp Co and α-S": {"HSE06": 2.71, "r²SCAN+rVV10": 3.39, "r²SCAN+rVV10 in VASP": 3.4}, "on the two limits": "They are lower bounds, since a guest's own compounds with the host's elements may form first, which can raise them by several eV.", "Sn-rich, with Co from hcp Co": {"HSE06": 2.03, "r²SCAN+rVV10": 2.7}, "S-rich, with Co from hcp Co": {"HSE06": 2.71, "r²SCAN+rVV10": 3.39}, "notes_on_the_results": {"caution": ["At the charge 0, r²SCAN+rVV10 has another shape or spin than HSE06, and rev-vdW-DF2 starts from that. At the charge 0 the same atoms were 1.0 eV lower as another defect, in HSE06, which isn't counted."]}}, "charge_with_the_Fermi_level_at_mid_gap": {"HSE06": "+1", "screened hybrid": "+1", "r²SCAN+rVV10": "+1"}, "charges_stable_within_the_gap": {"HSE06": [1, 0, -1], "screened hybrid": [1, 0, -1]}, "charge_transition_levels": [{"transition": "(+2/+1)", "caution": "Some of these results are doubtful; see the notes after them.", "from_the_vacuum_eV": {"HSE06": -7.45, "screened hybrid": -7.65}, "above_the_valence_band_eV": {"HSE06": 0.0, "screened hybrid": 0.37}, "below_the_conduction_band_eV": {"HSE06": 2.53, "screened hybrid": 3.21}, "notes_on_the_results": {"caution": ["In HSE06 and the screened hybrid the perfect sheet's own level for trapped holes is deeper than this one or within 0.2 eV of it, so in this step the defect holds them little better, if at all. At the charge +2 the same atoms were 0.6 eV lower as another defect, in HSE06, which isn't counted. At the charge +1 the same atoms were 0.2 eV lower as another defect, in r²SCAN+rVV10's rough search, which isn't counted."]}}, {"transition": "(+1/0)", "caution": "Some of these results are doubtful; see the notes after them.", "from_the_vacuum_eV": {"HSE06": -5.64, "screened hybrid": -5.75, "r²SCAN+rVV10": -5.88, "r²SCAN+rVV10 with spin–orbit coupling": -5.88, "r²SCAN+rVV10 in VASP": -5.9}, "above_the_valence_band_eV": {"HSE06": 1.8, "screened hybrid": 2.28, "r²SCAN+rVV10": 1.23, "r²SCAN+rVV10 with spin–orbit coupling": 1.23}, "below_the_conduction_band_eV": {"HSE06": 0.72, "screened hybrid": 1.31, "r²SCAN+rVV10": 0.72, "r²SCAN+rVV10 with spin–orbit coupling": 0.72}, "notes_on_the_results": {"caution": ["At the charge 0, r²SCAN+rVV10 has another shape or spin than HSE06, and rev-vdW-DF2 starts from that. At the charge +1 the same atoms were 0.2 eV lower as another defect, in r²SCAN+rVV10's rough search, which isn't counted. At the charge 0 the same atoms were 1.0 eV lower as another defect, in HSE06, which isn't counted."]}}, {"transition": "(0/-1)", "caution": "Some of these results are doubtful; see the notes after them.", "from_the_vacuum_eV": {"HSE06": -5.3, "screened hybrid": -5.3, "r²SCAN+rVV10": -5.35, "r²SCAN+rVV10 with spin–orbit coupling": -5.35, "r²SCAN+rVV10 in VASP": -5.39}, "above_the_valence_band_eV": {"HSE06": 2.14, "screened hybrid": 2.72, "r²SCAN+rVV10": 1.76, "r²SCAN+rVV10 with spin–orbit coupling": 1.76}, "below_the_conduction_band_eV": {"HSE06": 0.38, "screened hybrid": 0.86, "r²SCAN+rVV10": 0.19, "r²SCAN+rVV10 with spin–orbit coupling": 0.2}, "notes_on_the_results": {"caution": ["At the charge 0, r²SCAN+rVV10 has another shape or spin than HSE06, and rev-vdW-DF2 starts from that. At the charge -1, r²SCAN+rVV10 has another shape or spin than HSE06, and rev-vdW-DF2 starts from that. At the charge 0 the same atoms were 1.0 eV lower as another defect, in HSE06, which isn't counted. At the charge -1 the same atoms were 0.6 eV lower as another defect, in r²SCAN+rVV10's rough search, which isn't counted."]}}], "agreement_of_the_methods": "HSE06 and r²SCAN+rVV10 agree on the sign of the formation energy from the elements, and span 0.68 eV, or 20% of the largest. HSE06, screened hybrid and r²SCAN+rVV10 agree on its charge at mid-gap. From the vacuum, the 2 functionals' (+2/+1) levels span 0.20 eV, or 8% of HSE06's gap. From the vacuum, the 3 functionals' (+1/0) levels span 0.24 eV, or 10% of HSE06's gap. From the vacuum, the 3 functionals' (0/-1) levels span 0.05 eV, or 2% of HSE06's gap.", "states": [{"charge": 2, "method": "HSE06", "net_spin_μB": 3, "structure": "One Co lies 0.36 Å outwards and 0.97 Å sideways from a site of S, with 2 S at 2.35 Å and 3 Sn at 3.03 and 3.10 (×2) Å. Of the host's atoms, these have drawn apart: S–Sn from 2.56 to 3.28 Å and S–Sn from 2.56 to 3.29 Å. The sheet bends by 0.3 Å across the cell.", "largest_moments_μB": ["Co 2.69", "S 0.07", "S 0.07"], "Bader_charges_e": ["Co +0.79"], "one_electron_levels_in_the_gap_eV": {"HSE06": ["0.36: up, filled, 65% on S, 19% on Sn, 15% on Co", "0.25: down, filled, 65% on S, 19% on Co, 16% on Sn", "2.16: down, empty, 52% on Co, 31% on S, 17% on Sn", "2.45: down, empty, 49% on S, 26% on Sn, 25% on Co", "2.51: down, empty, 48% on S, 27% on Co, 24% on Sn"]}, "charge_correction_eV": 2.48, "nearest_atoms": ["Co 0.00 0.00 1.66", "Sn 2.40 1.39 0.43", "S -0.57 -2.26 1.33", "S -2.24 0.63 1.34", "Sn -1.11 1.79 -0.61", "Sn 0.99 -1.85 -0.62", "Sn -2.66 -1.53 0.00", "S -0.93 -0.53 -1.69", "S 4.47 0.33 1.59", "S 2.51 3.71 1.59", "S 2.62 -2.73 1.19", "S -1.06 3.64 1.19", "S 0.93 2.64 -1.55", "S 2.75 -0.50 -1.55"]}, {"charge": 1, "method": "HSE06", "net_spin_μB": 2, "structure": "One Co lies 0.17 Å beyond the sheet's outer plane of atoms, with 2 S at 2.29 Å and 2 Sn at 2.52 and 2.98 Å. A site of S is empty, and around it Sn–Sn is 3.66, 3.83 and 4.00 Å, against 3.66 Å in the perfect sheet. Of the host's atoms, these have drawn apart: S–Sn from 2.56 to 3.20 Å. The sheet bends by 0.4 Å across the cell.", "largest_moments_μB": ["Co 2.12", "Sn -0.08"], "Bader_charges_e": ["Co +0.54"], "one_electron_levels_in_the_gap_eV": {"HSE06": ["0.53: up, filled, 65% on S, 23% on Sn, 12% on Co", "2.35: up, empty, 60% on S, 32% on Sn, 7% on Co", "0.45: down, filled, 66% on S, 22% on Sn, 12% on Co"], "r²SCAN+rVV10 with spin–orbit coupling": ["0.05: filled", "0.13: filled", "0.21: filled", "0.38: filled", "0.46: filled", "1.79 (×2): empty"]}, "charge_correction_eV": 0.64, "nearest_atoms": ["Co 0.74 0.31 1.40", "Sn -0.62 -2.15 0.42", "S 2.93 -0.37 1.35", "S 0.96 2.58 1.12", "Sn 1.12 0.71 -1.06", "Sn -2.85 0.82 -0.56", "S -2.55 2.67 1.09", "S -2.62 -3.35 1.61", "S -2.53 -1.38 -1.49", "S -4.37 -0.17 1.26", "S 1.24 -1.57 -1.78", "S 1.30 -3.49 1.58", "Sn 2.97 -2.47 -0.05"], "next_states_found": [{"higher_by_eV": {"HSE06": 0.28}, "net_spin_μB": 2, "structure": "One Co lies 0.15 Å outwards and 0.96 Å sideways from a site of S, with 2 S at 2.46 Å and 3 Sn at 2.80, 2.82 and 2.94 Å. Of the host's atoms, these have drawn apart: S–Sn from 2.56 to 3.02 Å. The sheet bends by 0.3 Å across the cell."}]}, {"charge": 0, "method": "HSE06", "net_spin_μB": 1, "structure": "One Co lies 1.42 Å from the sheet's middle plane, in a hollow, with 2 S at 2.31 and 2.35 Å and 2 Sn at 2.51 and 2.93 Å. A site of S is empty, and around it Sn–Sn is 3.47, 3.72 and 3.84 Å, against 3.66 Å in the perfect sheet. Of the host's atoms, these have drawn apart: S–Sn from 2.56 to 3.22 Å. The sheet bends by 0.3 Å across the cell.", "largest_moments_μB": ["Co 2.08", "Sn -0.24", "S -0.15", "S -0.14", "S -0.11", "Sn -0.09", "S -0.08"], "Bader_charges_e": ["Co +0.48"], "one_electron_levels_in_the_gap_eV": {"HSE06": ["0.66: up, filled, 64% on S, 22% on Sn, 14% on Co", "2.27: up, empty, 61% on S, 36% on Sn", "0.01: down, filled, 78% on S, 14% on Co, 8% on Sn", "0.47: down, filled, 67% on S, 21% on Sn, 12% on Co", "1.36: down, filled, 59% on S, 34% on Sn, 7% on Co"], "r²SCAN+rVV10 with spin–orbit coupling": ["0.18: filled", "0.22: filled", "0.32: filled", "0.45: filled", "0.50: filled", "0.91: filled", "1.74: empty"]}, "nearest_atoms": ["Co 0.58 0.41 1.17", "Sn -2.18 0.57 0.19", "S 2.75 -0.38 1.08", "S 1.15 2.69 1.25", "Sn 1.25 0.64 -1.23", "Sn -0.60 -2.51 -0.08", "S -4.17 -0.45 1.57", "S -2.49 -1.49 -1.48", "S -0.66 1.91 -1.93", "S -2.39 -3.60 1.49", "S 1.33 -3.61 1.33", "S -2.34 2.91 1.45", "S 1.29 -1.65 -1.98", "Sn -0.60 3.84 -0.15"], "next_states_found": [{"higher_by_eV": {"HSE06": 0.06}, "net_spin_μB": 3, "structure": "One Co lies 0.08 Å beyond the sheet's outer plane of atoms, with 2 S at 2.30 Å and 2 Sn at 2.52 and 3.03 Å. A site of S is empty, and around it Sn–Sn is 3.53, 3.72 and 3.86 Å, against 3.66 Å in the perfect sheet. Of the host's atoms, these have drawn apart: S–Sn from 2.56 to 3.25 Å. The sheet bends by 0.3 Å across the cell."}, {"higher_by_eV": {"HSE06": 0.07}, "net_spin_μB": 1, "structure": "One Co lies 0.85 Å from the sheet's middle plane, with 3 S at 2.41 Å and 3 Sn at 2.53 (×2) and 2.85 Å. A site of S is empty, and around it Sn–Sn is 3.52 (×2) and 4.10 Å, against 3.66 Å in the perfect sheet. Of the host's atoms, these have drawn apart: S–Sn from 2.56 to 3.08 Å (×2). The sheet bends by 0.2 Å across the cell. Its moments are opposed (a broken-symmetry state), so this isn't a true gap between multiplets."}]}, {"charge": -1, "method": "HSE06", "net_spin_μB": 2, "structure": "One Sn lies 1.15 Å along the normal from a site of Sn, with 3 S at 2.40 (×2) and 2.43 Å and 1 Co at 2.51 Å. From it, that site's other neighbours are 2 S at 3.09 and 3.23 Å. One Co lies 1.25 Å from the sheet's middle plane, in a hollow, with 2 S at 2.33 and 2.36 Å and 3 Sn at 2.51, 3.00 and 3.10 Å. A site of S is empty, and around it Sn–Sn is 3.39 Å, against 3.66 Å in the perfect sheet. Those two sites are 2.56 Å apart. Of the host's atoms, these have drawn apart: S–Sn from 2.56 to 3.06 Å (×2). The sheet bends by 0.2 Å across the cell.", "largest_moments_μB": ["Co 2.14", "Sn -0.11"], "Bader_charges_e": ["Sn +1.45", "Co +0.51"], "one_electron_levels_in_the_gap_eV": {"HSE06": ["0.15: up, filled, 92% on S, 8% on Sn", "0.58: up, filled, 69% on S, 20% on Sn, 12% on Co", "1.50: up, filled, 62% on S, 34% on Sn", "2.44: up, empty, 60% on S, 33% on Sn, 7% on Co", "0.13 (×2): down, filled, 70% on S, 20% on Co, 9% on Sn", "0.57: down, filled, 68% on S, 20% on Sn, 12% on Co", "1.25: down, filled, 60% on S, 31% on Sn, 9% on Co"], "r²SCAN+rVV10 with spin–orbit coupling": ["0.08 (×2): filled", "0.14 (×4): filled", "0.34 (×2): filled", "0.65 (×4): filled", "0.75 (×2): filled", "0.88 (×2): filled"]}, "charge_correction_eV": 0.56, "nearest_atoms": ["Sn 0.81 0.45 -1.32", "Co 0.18 0.16 1.09", "S 2.39 -0.60 1.13", "Sn -0.99 -2.58 0.24", "S 0.71 2.46 1.20", "Sn -2.65 0.37 0.11", "S 0.95 -1.85 -2.01", "S -1.03 1.78 -2.07", "S 2.87 1.64 -1.82", "Sn 4.45 0.43 -0.13", "Sn 2.60 3.62 -0.11", "S -4.63 -0.61 1.57", "S -2.92 -1.74 -1.43", "Sn 2.60 -2.76 -0.21", "Sn -1.03 3.62 -0.22", "S -2.89 -3.82 1.62", "S -2.77 2.79 1.40", "S 1.10 -3.89 1.47"], "next_states_found": [{"higher_by_eV": {"HSE06": 0.03}, "net_spin_μB": 2, "structure": "One Sn lies 1.33 Å along the normal and 0.37 Å sideways from a site of Sn, with 4 S at 2.36, 2.40 (×2) and 2.70 Å and 1 Co at 2.51 Å. From it, that site's other neighbours are 1 S at 3.69 Å. One Co lies 0.83 Å along the normal and 0.84 Å sideways from a site of Sn, with 3 S at 2.40, 2.43 and 2.73 Å and 3 Sn at 2.51, 2.81 and 3.04 Å. A site of S is empty, and around it Sn–Sn is 3.36 Å, against 3.66 Å in the perfect sheet. Those two sites are 2.56 Å apart. Of the host's atoms, these have drawn apart: S–Sn from 2.56 to 3.25 Å. The sheet bends by 0.4 Å across the cell."}, {"higher_by_eV": {"HSE06": 0.49}, "net_spin_μB": 0, "structure": "One Sn lies 1.23 Å along the normal and 0.13 Å sideways from a site of Sn, with 1 Co at 2.37 Å and 3 S at 2.42 (×2) and 2.46 Å. From it, that site's other neighbours are 2 S at 3.13 Å. One Co lies 0.43 Å inwards and 1.29 Å sideways from a site of S, with 2 S at 2.26 Å and 3 Sn at 2.37 and 2.80 (×2) Å. Those two sites are 2.56 Å apart. Of the host's atoms, these have drawn apart: S–Sn from 2.56 to 3.01 Å and S–Sn from 2.56 to 3.02 Å. The sheet bends by 0.3 Å across the cell."}]}], "lowest_neutral_shapes_of_the_search": [{"method": "r²SCAN+rVV10, roughly, in the small cell", "above_the_lowest_eV": 0.0, "net_spin_μB": 1, "structure": "One Co lies 0.16 Å inwards and 1.22 Å sideways from a site of S, with 2 S at 2.28 and 2.35 Å and 3 Sn at 2.48 and 2.88 (×2) Å. Of the host's atoms, these have drawn apart: S–Sn from 2.57 to 3.08 Å. The sheet bends by 0.2 Å across the cell."}, {"method": "r²SCAN+rVV10, roughly, in the small cell", "above_the_lowest_eV": 0.06, "net_spin_μB": 1, "structure": "One Co lies 0.81 Å from the sheet's middle plane, in a hollow, with 3 S at 2.42 Å and 3 Sn at 2.44 (×2) and 2.88 Å. A site of S is empty, and around it Sn–Sn is 3.41 (×2) and 4.07 Å, against 3.66 Å in the perfect sheet."}, {"method": "r²SCAN+rVV10, roughly, in the small cell", "above_the_lowest_eV": 0.09, "net_spin_μB": 1, "structure": "One Co lies 0.90 Å from the sheet's middle plane, in a hollow, with 4 Sn at 2.44 (×2), 2.85 and 3.00 Å and 3 S at 2.46 and 2.49 (×2) Å. A site of S is empty, and around it Sn–Sn is 3.27 (×2) and 4.14 Å, against 3.66 Å in the perfect sheet. Of the host's atoms, these have drawn apart: S–Sn from 2.57 to 3.52 Å."}, {"method": "r²SCAN+rVV10, roughly, in the small cell", "above_the_lowest_eV": 0.18, "net_spin_μB": 3, "structure": "One Co lies 0.07 Å beyond the sheet's outer plane of atoms, in a hollow, with 2 S at 2.26 Å and 2 Sn at 2.49 and 3.00 Å. A site of S is empty, and around it Sn–Sn is 3.44, 3.64 and 3.74 Å, against 3.66 Å in the perfect sheet. Of the host's atoms, these have drawn apart: S–Sn from 2.57 to 3.21 Å. The sheet bends by 0.2 Å across the cell."}], "the_same_neutral_atoms_as_another_defect": {"lower_by_eV": {"HSE06": 0.96, "r²SCAN+rVV10": 1.31}, "method": "HSE06", "net_spin_μB": 1, "structure": "One Co lies 2.26 Å inwards and 0.09 Å sideways from a site of S, with 3 S at 2.33 (×2) and 2.39 Å and 3 Sn at 2.44 and 2.47 (×2) Å. Of the host's atoms, these have drawn apart: S–Sn from 2.56 to 3.05 Å (×2)."}, "run_times": ["r²SCAN+rVV10 single point in our DFT code (36 atoms): 12 s on 4 vCPUs (AMD EPYC).", "r²SCAN+rVV10 rough relaxations of the search, up to eight in turn, in our DFT code, 22 runs (36 atoms): 91 to 1,334 s each on 4 vCPUs (AMD EPYC 9755).", "relaxations with a learned potential, and not DFT (36 atoms): 3 s on one shared H100.", "r²SCAN+rVV10 single point in our DFT code, 7 runs (108 atoms): 35 to 218 s each on 16 vCPUs (AMD EPYC, AMD EPYC 9755).", "r²SCAN+rVV10 relaxation in our DFT code, 16 runs (108 atoms): 167 to 1,853 s each on 16 vCPUs (AMD EPYC 9755, Intel Xeon 6975P-C, Intel Xeon Platinum 8488C).", "HSE06 single point in our DFT code (108 atoms): 14 s on one H100.", "HSE06 relaxation in our DFT code, 28 runs (108 atoms): 23 to 85 s each on one H100.", "r²SCAN+rVV10 search for a lower electronic state in our DFT code, 7 runs (108 atoms): 419 to 931 s each on 16 vCPUs (AMD EPYC 9755, Intel Xeon 6975P-C).", "HSE06 search for a lower electronic state in our DFT code, 8 runs (108 atoms): 51 to 85 s each on one H100.", "screened hybrid single point in our DFT code (108 atoms): 28 s on one H200.", "screened hybrid single point with a search for a lower electronic state in our DFT code, 5 runs (108 atoms): 178 to 272 s each on one H100.", "rev-vdW-DF2 single point in our DFT code (108 atoms): 23 s on 16 vCPUs (AMD EPYC).", "rev-vdW-DF2 relaxation with a search for a lower electronic state in our DFT code, 5 runs (108 atoms): 111 to 578 s each on 16 vCPUs (AMD EPYC 9755, Intel Xeon 6975P-C).", "r²SCAN+rVV10 spin–orbit single point in our DFT code (108 atoms): 14 s on one H200.", "r²SCAN+rVV10 spin–orbit single point with a search for a lower electronic state in our DFT code, 5 runs (108 atoms): 20 to 55 s each on one H100."]}